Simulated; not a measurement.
{"formula": "BaMg5As4", "space_group": "P-3m1", "property": "point defect", "of": {"defect": "K on Ba's site"}, "method": {"name": "HSE06 supercell at one k-point, with the atoms held where r²SCAN left them after a search in PBEsol, and corrected for its size", "program": "VASP 6.6.1, with our DFT code for the band gap and the permittivities, and pydefect 0.10.1 for the correction"}, "notes": ["Charges from +1 to −1 were calculated, in a supercell of 70 atoms whose images lie 11.6 Å apart. There, at one mean-value k-point, away from Γ, VASP relaxed eight defect structures with PBEsol, and then, with r²SCAN, the best at each charge that the defect held. A relaxation stops, often at its first step in the second functional, once it is predicted to gain under 4 meV more in the first or 8 meV in the second, and that gain is counted. One that runs out of steps may have up to 50 meV left. The size correction (after Kumagai and Oba) uses a static permittivity of 19.5 to 19.7 by axis.", "Only the nearest neighbours are listed, so longer bonds may be left out.", "A shallow level's depth isn't the hybrid's own, since the model takes its mass and permittivity from the study in r²SCAN.", "The remaining notes are on the crystal's structure and ground state.", "The gap in r²SCAN is typically 20 to 30% too narrow, by our tests."], "caution": "Some of these results are doubtful; see the notes after them.", "structure": {"cell": {"a": 4.373, "c": 14.499}, "sites": [["Ba", "1a", 0, 0, 0], ["Mg", "1b", 0, 0, 0.5], ["Mg", "2d", "1/3", "2/3", 0.2051], ["Mg", "2d", "1/3", "2/3", 0.6627], ["As", "2d", "1/3", "2/3", 0.3931], ["As", "2d", "1/3", "2/3", 0.8507]], "relaxed_in": "r²SCAN", "starting_structure": "a calculated one, made by putting other elements into a structure from the Materials Project or the Crystallography Open Database and relaxing it with the learned potential PET-OMat"}, "values": {"host_band_gap_eV": 1.38, "stable_charges": [0, -1], "transition_levels": [{"charges": "0/-1", "above_valence_band_eV": 0.01, "below_conduction_band_eV": 1.37, "kind": "shallow acceptor"}]}, "ground_state": {"method": "r²SCAN", "program": "our DFT code", "energy_above_hull_meV_per_atom": 27, "magnetic_order": "none"}, "notes_on_the_results": {"notes": ["VASP then ran HSE06 on two of the defect's structures and on the perfect cell, with the atoms held. Those are the states that were stable in r²SCAN or might become so, and the hybrid hasn't tested any other charge. The valence-band top is the perfect cell's highest level, moved by r²SCAN's step from its k-point to the true top, and the gap of 1.4 eV is HSE06's by our DFT code.", "As the Fermi level rises through the gap, the defect's charge goes from 0 to −1. (0/−1) is shallow: no deeper state of its hole was found, and a hydrogen-like model with a calculated band mass of 0.32 free-electron masses binds it by roughly 0.011 eV. No positive state was found to be stable in the gap.", "Counting from the valence-band top, the study from r²SCAN's energies, in the same gap, has (0/−1) shallow, about 0.011 eV from the valence-band top by a hydrogen-like model.", "At a charge of −1, it has 6 As at 3.37 Å and 6 Mg at 3.89 Å, where Ba had 6 As at 3.33 Å and 6 Mg at 3.90 Å.", "In HSE06 some of the charge is in a band at a charge of 0, so that state is left out.", "These further numbers aren't settled. A state at a charge of 0 isn't counted, since some of the charge is in a band. If it is counted, then by HSE06's own states, at 0 and −1, (0/−1) lies 0.05 eV inside the valence band. The energy of so spread a hole depends on the cell. At its one k-point, the perfect crystal's highest filled level lies 0.25 eV below the valence-band top, and the hole gains up to 0.08 eV by exchange with itself."], "on_the_method": {"known_error": "Only two deep acceptors' levels were checked, which were 0.06 and 0.13 eV deeper than measured."}}, "run_times": {"this_property": ["Our DFT code, r²SCAN single point (10 atoms, 54 k-points): 6 s on 4 vCPUs (AMD EPYC).", "Our DFT code, HSE06 single point with band energies (10 atoms, 72 k-points, bands at 1 k-point): 47 s on 16 vCPUs (AMD EPYC).", "Our DFT code, r²SCAN single point with band energies (10 atoms, 98 k-points, bands at 4 k-points): 7 s on 4 vCPUs (AMD EPYC).", "Our DFT code, r²SCAN DFPT Γ-point phonons, permittivity and Born charges with their ground state (10 atoms, 72 k-points, 300-point k-mesh for the density and further k-points of its own for the field's response): 47 s on 16 vCPUs (AMD EPYC).", "pydefect, finite-size charge corrections, 9 runs: 2 to 3 s each on 4 vCPUs, summing to 19 s.", "Its runs, timed or not, include those on the perfect crystal, and the semilocal search for the defect's structures."]}}